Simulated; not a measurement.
{"material": "amorphous SiO₂/largely crystalline HfO₂ with an oxide layer of 75% Lu and 25% Nb", "family": "dipole layers between amorphous silica and largely crystalline hafnia", "design": {"dopant": "Lu", "codopant": "Nb", "share": 25}, "added_cations_1e14_per_cm2": {"Lu": 5.44, "Nb": 1.81}, "method": "Learned potentials made this structure. NEP89 quenched the two films, and PET-MAD relaxed them, and then, with every mass set to 25 u, melted the middle of the stack at 5000 K, held it at 3200 K for 4.5 ps, cooled it to 1400 K in 9 ps and then to 100 K, and relaxed it. r²SCAN at 500 eV (PAW, Γ point, dipole correction) then relaxed it for up to 12 steps, towards 0.12 eV/Å. Atoms tagged 0 stayed where the potentials put them, and those tagged 2 moved as one body. The undoped stacks' and crystalline oxides' values were calculated beforehand in the DFT code, with the same PAW files. A threshold shift is the vacuum step of a blank, which is the same stack with a layer of HfO₂, less this stack's.", "check_against_measurements": "This method missed its check: for six elements, differences between mean shifts were 0.32 V off, where 0.25 was allowed and predicting no change gives 0.44. That supports a large change's direction, and not its size. The other quantities are unchecked. No measured shift was compared for Lu. No measured shift was compared for Nb.", "limits": "There is no silicon channel, gate metal or fixed charge, and the layer was put at the interface by hand. The potentials have no explicit long-range electrostatics. PET-MAD's energies favour large dipoles more than r²SCAN's do, so it probably exaggerates differences between layers. The slab's free faces can set its gap. The melt's height is fixed by an assumed volume for each oxide, which the added thickness mostly repeats.", "note": "This is one small glass. Its step scatters from glass to glass by 0.6 to 1.2 V, depending on the layer, so only the mean of many is a prediction. A state's shares are as the DFT code divides it among the atoms, and another division would give other shares.", "zero_of_the_shifts": "The blank only adds HfO₂ to HfO₂, which should shift nothing, yet its vacuum step lies 0.26 ± 0.05 V from that of the stack with no layer, for an unknown cause. So the zero of these shifts is unsure by about that much, and those from the blank were mostly more negative than the measured ones. This layer's mean shift is negative from the blank and positive from the stack with no layer, so the calculation doesn't show which way it moves a threshold.", "threshold_shift_of_all_cells_V": {"mean": -0.088, "standard_error": 0.078, "cells": 126, "mean_from_the_stack_with_no_layer": 0.186}, "r2SCAN": {"vacuum_step_hafnia_less_silica_eV": -1.408, "slab_gap_eV": 3.935, "highest_filled_state_shares": {"Si": 0.02, "O": 0.94, "Hf": 0.01, "Lu": 0.03, "Nb": 0.01}, "lowest_empty_state_shares": {"Si": 0.01, "O": 0.34, "Hf": 0.03, "Lu": 0.03, "Nb": 0.59}, "threshold_shift_V": -0.444, "largest_force_left_eV_per_angstrom": 0.117, "dopants": {"Lu": {"effective_coordination_number": 5.07, "oxygen_bond_angstrom": 2.19, "share_of_its_oxygens_on_Si": 0.58, "share_of_its_oxygens_on_Hf": 0.39}, "Nb": {"effective_coordination_number": 4.78, "oxygen_bond_angstrom": 1.931, "share_of_its_oxygens_on_Si": 0.4, "share_of_its_oxygens_on_Hf": 0.2}}, "Si_O_Si_bridges": 40, "oxygens_on_one_Si": 16, "O_O_bonds": 0}, "structure_from_the_learned_potentials": {"cell_angstrom": [10.5, 10.5, 29.0], "elements": "Si Si Si O O O O O Si O O O O O O O O O Si O Si O O O Si O O O O O Si O Si O O Si Si O Si Si Si O O O Si O O O Si O O Si O Si Si O O O O O O O O Si O O O Si Si O Si Si Hf O O Hf Hf O Hf O O O O O O Hf O Hf O Hf Hf O O Hf Hf O O O O Hf O O Hf O O O O Hf Hf Hf O Hf O O O O O Hf O O O O O Hf O Hf Hf O Hf O O O Hf O Hf O O O O O Hf O O O Lu Lu O Lu Lu Lu Nb O Lu O O O O O O O O O O Nb O O", "tags": "1010001100100101101101001010101101011000111101100110110100011001010110001221222122211212222212121222111211211122111121211121212211112222212111211111111111111111111111", "positions_angstrom": [[5.795, 7.674, 13.587], [5.356, 6.507, 5.799], [5.581, 1.493, 9.118], [4.18, 5.397, 5.638], [1.628, 4.806, 5.566], [1.114, 8.47, 7.733], [4.691, 2.156, 10.464], [5.182, 6.76, 12.364], [8.049, 5.33, 6.011], [6.78, 2.412, 8.464], [0.652, 4.107, 12.222], [6.089, 2.103, 5.947], [2.906, 4.525, 7.862], [9.601, 1.642, 15.97], [0.042, 10.028, 5.934], [7.788, 3.236, 11.22], [5.867, 7.081, 15.085], [6.75, 5.894, 5.205], [2.933, 5.6, 9.125], [7.418, 7.812, 13.21], [1.043, 8.726, 6.141], [5.385, 7.728, 9.824], [2.514, 9.02, 5.581], [9.442, 9.755, 8.267], [0.882, 0.95, 9.409], [4.476, 9.098, 7.485], [2.451, 2.278, 12.066], [7.927, 3.803, 6.519], [3.659, 0.071, 11.9], [8.487, 1.21, 6.716], [8.036, 4.774, 10.964], [5.066, 9.118, 13.478], [0.017, 8.71, 8.891], [8.808, 5.578, 12.167], [3.513, 2.834, 5.925], [9.476, 1.444, 14.39], [0.783, 2.511, 12.0], [0.571, 7.324, 5.48], [4.574, 1.642, 6.298], [4.758, 7.742, 8.319], [3.349, 1.368, 10.977], [0.23, 1.905, 10.604], [6.303, 0.389, 9.979], [5.597, 2.445, 13.522], [0.358, 5.767, 5.919], [2.467, 1.194, 9.646], [0.739, 9.861, 9.836], [5.62, 6.753, 7.381], [9.351, 6.058, 8.445], [1.567, 5.672, 9.916], [9.077, 5.032, 9.671], [4.083, 9.208, 5.904], [4.153, 5.389, 10.232], [1.006, 4.888, 13.685], [9.804, 0.37, 7.138], [9.769, 7.37, 9.338], [4.896, 7.964, 5.18], [0.142, 5.61, 7.54], [4.504, 1.344, 7.903], [9.379, 10.301, 14.305], [8.133, 10.415, 11.995], [0.369, 1.413, 7.843], [4.37, 0.25, 5.48], [5.327, 6.378, 10.782], [9.456, 5.36, 5.184], [1.358, 6.356, 13.141], [3.315, 7.041, 8.485], [3.588, 9.778, 13.375], [6.786, 2.895, 14.595], [8.207, 6.273, 7.331], [3.06, 4.377, 6.239], [7.349, 2.369, 6.927], [5.751, 8.146, 16.933], [9.86, 5.169, 23.764], [6.364, 7.976, 23.82], [8.246, 10.259, 19.692], [1.114, 9.127, 23.388], [9.862, 10.419, 23.765], [8.111, 3.877, 23.393], [1.017, 6.856, 18.419], [1.112, 7.657, 21.998], [1.111, 5.133, 21.806], [2.861, 5.17, 23.76], [10.177, 3.867, 19.554], [8.234, 0.871, 18.015], [2.862, 1.294, 22.29], [0.954, 1.106, 17.996], [8.114, 9.126, 23.393], [6.359, 2.727, 23.82], [6.361, 1.29, 22.295], [1.112, 3.877, 23.388], [8.11, 2.406, 22.006], [8.313, 6.008, 18.002], [2.863, 6.544, 22.29], [8.213, 4.936, 19.62], [4.62, 10.383, 21.807], [7.779, 8.757, 18.434], [2.863, 7.98, 23.815], [4.618, 5.134, 21.808], [4.612, 3.877, 23.39], [5.282, 3.496, 18.933], [0.35, 3.806, 17.04], [1.082, 0.053, 19.677], [8.113, 7.656, 22.004], [2.95, 6.424, 20.144], [2.506, 9.426, 18.741], [8.111, 5.13, 21.81], [2.944, 7.556, 17.979], [9.515, 7.541, 18.398], [2.089, 4.311, 16.579], [4.615, 7.658, 22.002], [9.86, 1.291, 22.293], [3.886, 8.72, 16.558], [2.602, 4.494, 18.523], [0.166, 1.845, 13.342], [6.42, 5.939, 20.128], [8.111, 10.381, 21.81], [6.29, 2.075, 18.045], [6.362, 5.167, 23.767], [9.803, 1.182, 20.113], [2.416, 8.683, 13.545], [2.293, 4.203, 14.39], [1.11, 10.383, 21.806], [9.839, 2.416, 18.071], [9.865, 7.979, 23.816], [4.463, 10.3, 19.634], [4.616, 9.127, 23.391], [1.11, 2.406, 21.999], [1.113, 5.286, 19.683], [4.956, 8.549, 18.92], [6.356, 0.776, 19.991], [9.765, 6.318, 20.206], [6.364, 6.541, 22.294], [4.613, 2.408, 22.001], [9.861, 6.542, 22.292], [6.363, 10.417, 23.769], [2.864, 10.42, 23.759], [8.036, 2.031, 13.883], [2.86, 2.73, 23.814], [10.046, 9.174, 19.608], [4.635, 5.246, 19.492], [2.848, 0.981, 20.241], [9.862, 2.729, 23.817], [2.048, 6.595, 16.075], [3.577, 2.488, 14.185], [6.81, 1.527, 11.769], [10.232, 4.883, 14.631], [2.817, 0.361, 16.724], [0.231, 6.319, 11.324], [8.464, 5.946, 14.309], [1.197, 7.928, 14.926], [1.374, 9.469, 15.836], [8.69, 9.953, 16.412], [7.11, 4.437, 14.543], [4.65, 0.788, 17.922], [3.379, 0.435, 14.508], [4.552, 6.307, 17.778], [10.054, 8.362, 11.622], [6.377, 2.372, 16.072], [7.933, 3.259, 18.546], [9.826, 8.169, 16.604], [6.713, 5.596, 10.569], [3.017, 2.559, 16.225], [8.902, 9.011, 12.837], [6.729, 9.54, 16.055], [9.93, 7.751, 14.172]]}, "structure_after_r2SCAN": {"cell_angstrom": [10.5, 10.5, 29.0], "elements": "Si Si Si O O O O O Si O O O O O O O O O Si O Si O O O Si O O O O O Si O Si O O Si Si O Si Si Si O O O Si O O O Si O O Si O Si Si O O O O O O O O Si O O O Si Si O Si Si Hf O O Hf Hf O Hf O O O O O O Hf O Hf O Hf Hf O O Hf Hf O O O O Hf O O Hf O O O O Hf Hf Hf O Hf O O O O O Hf O O O O O Hf O Hf Hf O Hf O O O Hf O Hf O O O O O Hf O O O Lu Lu O Lu Lu Lu Nb O Lu O O O O O O O O O O Nb O O", "tags": "1010001100100101101101001010101101011000111101100110110100011001010110001221222122211212222212121222111211211122111121211121212211112222212111211111111111111111111111", "positions_angstrom": [[5.892, 7.56, 13.42], [5.356, 6.507, 5.799], [5.607, 1.454, 9.089], [4.18, 5.397, 5.638], [1.628, 4.806, 5.566], [1.114, 8.47, 7.733], [4.734, 2.073, 10.439], [5.244, 6.562, 12.297], [8.049, 5.33, 6.011], [6.78, 2.412, 8.464], [0.671, 4.026, 12.193], [6.089, 2.103, 5.947], [2.906, 4.525, 7.862], [9.801, 1.437, 15.852], [0.042, 10.028, 5.934], [7.81, 3.165, 11.129], [6.189, 6.897, 14.876], [6.75, 5.894, 5.205], [2.948, 5.589, 9.109], [7.43, 7.837, 12.888], [1.043, 8.726, 6.141], [5.39, 7.693, 9.821], [2.514, 9.02, 5.581], [9.442, 9.755, 8.267], [0.909, 0.937, 9.366], [4.476, 9.098, 7.485], [2.524, 2.209, 11.968], [7.927, 3.803, 6.519], [3.655, -0.066, 11.766], [8.487, 1.21, 6.716], [8.054, 4.702, 10.873], [5.004, 8.908, 13.386], [0.017, 8.71, 8.891], [8.789, 5.491, 12.1], [3.513, 2.834, 5.925], [9.624, 1.286, 14.276], [0.864, 2.446, 11.94], [0.571, 7.324, 5.48], [4.574, 1.642, 6.298], [4.758, 7.742, 8.319], [3.387, 1.268, 10.885], [0.272, 1.896, 10.552], [6.335, 0.301, 9.882], [5.737, 2.252, 13.429], [0.358, 5.767, 5.919], [2.501, 1.157, 9.559], [0.766, 9.864, 9.806], [5.62, 6.753, 7.381], [9.351, 6.058, 8.445], [1.595, 5.65, 9.916], [9.132, 4.976, 9.627], [4.083, 9.208, 5.904], [4.185, 5.315, 10.164], [1.023, 4.749, 13.682], [9.804, 0.37, 7.138], [9.75, 7.369, 9.312], [4.896, 7.964, 5.18], [0.142, 5.61, 7.54], [4.504, 1.344, 7.903], [9.559, 10.154, 14.141], [8.39, 10.408, 11.8], [0.369, 1.413, 7.843], [4.37, 0.25, 5.48], [5.372, 6.287, 10.694], [9.456, 5.36, 5.184], [1.427, 6.217, 13.16], [3.315, 7.041, 8.485], [3.547, 9.612, 13.223], [6.924, 2.695, 14.504], [8.207, 6.273, 7.331], [3.06, 4.377, 6.239], [7.349, 2.369, 6.927], [6.066, 7.936, 16.773], [10.1, 4.782, 23.553], [6.603, 7.589, 23.608], [8.498, 9.884, 19.475], [1.353, 8.74, 23.177], [10.102, 10.032, 23.554], [8.351, 3.49, 23.182], [1.283, 6.425, 18.17], [1.352, 7.27, 21.787], [1.35, 4.746, 21.595], [3.1, 4.782, 23.548], [10.39, 3.513, 19.42], [8.486, 0.522, 17.837], [3.102, 0.906, 22.078], [1.214, 0.783, 17.807], [8.354, 8.739, 23.181], [6.599, 2.34, 23.609], [6.601, 0.903, 22.084], [1.351, 3.49, 23.176], [8.349, 2.019, 21.795], [8.529, 5.672, 17.789], [3.102, 6.156, 22.078], [8.421, 4.603, 19.413], [4.86, 9.996, 21.596], [8.08, 8.398, 18.15], [3.103, 7.592, 23.604], [4.857, 4.746, 21.597], [4.852, 3.49, 23.179], [5.576, 3.206, 18.775], [0.656, 3.536, 16.956], [1.344, -0.304, 19.466], [8.352, 7.269, 21.792], [3.161, 6.053, 19.979], [2.798, 9.066, 18.59], [8.351, 4.743, 21.598], [3.151, 7.286, 17.616], [9.799, 7.143, 18.175], [2.375, 4.071, 16.482], [4.854, 7.27, 21.79], [10.099, 0.904, 22.081], [4.2, 8.504, 16.353], [2.902, 4.073, 18.44], [0.329, 1.732, 13.281], [6.65, 5.629, 19.924], [8.351, 9.994, 21.599], [6.539, 1.754, 17.9], [6.601, 4.78, 23.556], [10.046, 0.796, 19.911], [2.317, 8.595, 13.379], [2.294, 3.977, 14.319], [1.35, 9.995, 21.594], [10.09, 2.102, 17.929], [10.105, 7.592, 23.604], [4.71, 9.96, 19.438], [4.855, 8.74, 23.179], [1.349, 2.019, 21.787], [1.368, 4.901, 19.485], [5.342, 8.268, 18.713], [6.618, 0.427, 19.802], [10.0, 5.975, 19.977], [6.603, 6.154, 22.082], [4.852, 2.021, 21.789], [10.101, 6.155, 22.08], [6.602, 10.03, 23.557], [3.103, 10.033, 23.547], [8.197, 1.891, 13.776], [3.1, 2.342, 23.602], [10.309, 8.81, 19.333], [4.842, 4.94, 19.297], [3.082, 0.643, 20.036], [10.102, 2.342, 23.606], [2.256, 6.398, 15.841], [3.695, 2.336, 14.006], [6.934, 1.401, 11.668], [10.237, 4.816, 14.602], [3.066, 0.139, 16.549], [0.252, 6.227, 11.323], [8.432, 5.86, 14.21], [1.198, 7.702, 14.82], [1.61, 9.181, 15.818], [9.026, 9.647, 16.234], [7.19, 4.245, 14.496], [4.894, 0.487, 17.752], [3.427, 0.291, 14.345], [4.701, 6.005, 17.554], [10.234, 8.304, 11.497], [6.581, 2.097, 15.955], [8.195, 2.924, 18.35], [10.148, 7.758, 16.353], [6.754, 5.527, 10.409], [3.298, 2.362, 16.071], [9.006, 8.932, 12.644], [7.057, 9.297, 15.845], [9.91, 7.628, 13.973]]}, "run_times": ["melt and quench of 2 cells with the learned potential PET-MAD, 64 runs (166 atoms): 3,004 to 6,030 s each on 4 vCPUs (AMD EPYC).", "r²SCAN relaxation, 127 runs (166 atoms): 113 to 1,209 s each on 16 vCPUs (AMD EPYC, Intel Xeon).", "HSE06 single point, 4 runs (166 atoms): 428 to 587 s each on 16 vCPUs (AMD EPYC)."]}